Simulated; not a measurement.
{"formula": "Mn5O8", "space_group": "C2/m", "property": "Bader charges", "method": {"name": "r²SCAN+U (U = 1.7 eV on Mn), with Bader's analysis of the density", "program": "our DFT code", "known_error": "In our tests on over 100 crystals, our DFT code's and VASP's mean charges of an element differed by 0.01 e in the median, and by about 0.3 e at most, in perchlorates, where our DFT code's match a calculation with all the electrons."}, "notes": ["Sites are numbered by element in the order of the structure's list, and are given only where an element's atoms differ by 0.05 e or more.", "A Bader charge is not an oxidation state: in a salt it's usually smaller, and in an alloy it also counts how the atoms share the space.", "Our own script averages the atoms' charges, and gives any maximum of the density on a bond between two like atoms of a non-metal or metalloid to those atoms.", "The remaining notes are on the crystal's structure and ground state.", "A crystal with this formula and space group has been made, but this one began from another, predicted structure, and needn't have the same arrangement of atoms.", "In our tests on oxides of divalent Mn or Ni, the gap in r²SCAN with a U was mostly too narrow, by up to 1.8 eV.", "r²SCAN+U can choose the wrong magnetic order, or give one to a crystal that really has none."], "caution": "The crystal's structure or ground state is in some doubt; see the notes after the results.", "values": {"mean_charges_e": {"Mn": 1.84, "O": -1.15}, "charges_of_unlike_sites_e": {"Mn1": 1.6, "Mn2": 1.82, "Mn3": 1.97, "O1": -1.2, "O2": -1.1, "O3": -1.15}, "mean_basin_volumes_Å3": {"Mn": 8.3, "O": 14.0}}, "structure": {"cell": {"a": 10.325, "b": 5.673, "c": 7.032, "beta": 131.13}, "sites": [["Mn", "2a", 0, 0, 0], ["Mn", "4h", 0, 0.2517, 0.5], ["Mn", "4i", 0.2667, 0, 0.0037], ["O", "4i", 0.0203, 0, 0.7024], ["O", "4i", 0.4942, 0, 0.3103], ["O", "8j", 0.2126, 0.2346, 0.1388]], "relaxed_in": "r²SCAN+U (U = 1.7 eV on Mn)", "starting_structure": "a calculated one from the Alexandria database"}, "ground_state": {"method": "r²SCAN+U", "program": "our DFT code", "energy_above_hull_meV_per_atom": 61, "magnetic_order": "ferrimagnetic"}, "notes_on_the_results": {"notes": ["The remaining notes are on the crystal's structure and ground state.", "Another structure of this formula, a measured one (COD 1514100) in space group C2/m too but with its atoms arranged differently, lies 61 meV per atom below the crystal."]}, "run_times": {"this_property": ["Our DFT code, r²SCAN+U single point with Bader charges (13 atoms, 256 k-points, spin-polarised): 28 s on 16 vCPUs (AMD EPYC)."]}}